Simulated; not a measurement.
{"material": "amorphous Hf₀.₅Si₀.₅O₁.₂₂N₀.₅₂ on 4H-SiC", "family": "amorphous insulators on GaN and silicon carbide", "design": {"channel": "4H-SiC", "host": "Si", "guest": "Hf", "share": 0.5, "nitrogen": 0.3}, "what": "one periodic stack of amorphous Hf₀.₅Si₀.₅O₁.₂₂N₀.₅₂ and 4H-SiC(0001), with two interfaces", "formula": "Hf20C120H24N24O56Si140", "method": "Quenched from the melt with the learned potential PET-MAD, and partly relaxed in r²SCAN with the channel's inner planes held. The barriers use this stack's line-up, HSE06 edges for the channel, and dielectric-dependent PBE0 edges for the vibrating glass. The channel is two mirrored halves, whose backs are capped with hydrogen and face each other across a gap.", "check_against_measurements": {"summary": "Barriers for holes were compared with 18 photoemission values from three groups, mostly of simple oxides on GaN. A change of insulator within one group's values was 0.63 eV off, against 1.03 eV for predicting no change, but among the metal oxides alone it was hardly better than predicting no change. Barriers for electrons failed the same check (1.6 eV off, no better than no change), and oxynitrides, the interface's own dipole and the other properties are unchecked.", "properties": {"barrier for holes": {"bar": "missed, with an error in a change of 0.63 eV, where 0.5 was allowed and predicting no change gives 1.03", "least_change_taken_as_resolved": "0.65 eV"}}, "failed": {"barrier for electrons": "an error in a change of 1.63 eV, against a bar of 0.50 and 1.60 for predicting no change"}}, "known_limit": "Against 12 measured cases on GaN and SiC, ten of this method's conduction edges were within about 0.8 eV, as often high as low. MgO's was about 3 eV too low, and that of an oxide of Al and Ti 1.5 eV too high. So a change in the barrier for electrons between insulators was no better than predicting none.", "caveats": ["By our own rule, a cell is partly crystallised if its cations' strongest Bragg peak is over half a perfect crystal's. Glassy ones have 0.15 to 0.4 of it, and some lie between.", "The hybrid's gaps of these glasses can miss those of real films by about 2 eV either way. Silica's is 9.9 eV against a measured 8.9 (Afanas'ev and Stesmans, 2000), and MgO's barriers on GaN are 2.3 eV for holes and 0.1 for electrons, against a measured 1.2 and 2.8 (Supardan and colleagues, 2019)."], "against_photoemission": "This very pair wasn't compared. In the check's Al₂Hf₂O₇ on 4H-SiC, the insulator's conduction edge over the channel's valence edge is 0.24 eV below one group's measured value, and the barrier for holes is 1.01 eV above one group's measured value. In the check's HfO₂ on 4H-SiC, the insulator's conduction edge over the channel's valence edge is 0.23 eV above one group's measured value, and the barrier for holes is 0.57 eV above one group's measured value. In the check's SiO₂ on 4H-SiC, the insulator's conduction edge over the channel's valence edge is 0.13 eV above one group's measured value, and the barrier for holes is 0.88 eV above one group's measured value. Nitrogen moves the valence edge, and this design may miss by another amount.", "quench_ps": 13.8, "partly_crystallised": false, "strongest_bragg_peak_of_the_cations": 0.231, "barriers_ev": {"electrons": 1.219, "holes": 1.135}, "r2scan_gap_at_one_k_point_ev": 2.328, "largest_force_left_ev_angstrom": 0.511, "structure_from_learned_potential": {"lattice_angstrom": [[9.228, 5.328, 0.0], [-9.228, 5.328, 0.0], [0.0, 0.0, 45.046]], "sites_fractional": [["Si", 0.9942, 0.4931, 0.6105], ["Si", 0.1683, 0.8263, 0.6053], ["Si", 0.9986, 0.993, 0.6099], ["Si", 0.1653, 0.3295, 0.6086], ["Si", 0.324, 0.6563, 0.6083], ["Si", 0.3308, 0.1606, 0.6078], ["Si", 0.4967, 0.4974, 0.607], ["Si", 0.6637, 0.8287, 0.6085], ["Si", 0.4948, 0.9958, 0.6067], ["Si", 0.6633, 0.3286, 0.6084], ["Si", 0.8351, 0.6657, 0.6096], ["Si", 0.8338, 0.1632, 0.6096], ["C", 0.1611, 0.6567, 0.5938], ["C", 0.3318, 0.9969, 0.5926], ["C", 0.1631, 0.1608, 0.5952], ["C", 0.3303, 0.4959, 0.5933], ["C", 0.4952, 0.8269, 0.5952], ["C", 0.4976, 0.3296, 0.5946], ["C", 0.6668, 0.6646, 0.5949], ["C", 0.8319, 0.9951, 0.5957], ["C", 0.6657, 0.1627, 0.5951], ["C", 0.8302, 0.4961, 0.5954], ["C", 0.0003, 0.8301, 0.5944], ["C", 0.9976, 0.3294, 0.595], ["Si", 0.1653, 0.664, 0.5522], ["Si", 0.3332, 0.9999, 0.5515], ["Si", 0.1655, 0.1654, 0.5529], ["Si", 0.3324, 0.4995, 0.5521], ["Si", 0.4989, 0.8317, 0.5526], ["Si", 0.4996, 0.3327, 0.5524], ["Si", 0.667, 0.6666, 0.5526], ["Si", 0.8335, 0.9994, 0.553], ["Si", 0.667, 0.1664, 0.5527], ["Si", 0.8331, 0.4995, 0.553], ["Si", 0.9997, 0.8329, 0.5525], ["Si", 0.9996, 0.333, 0.553], ["C", 0.1667, 0.5, 0.5386], ["C", 0.3333, 0.8333, 0.5386], ["C", 0.1667, 1.0, 0.5386], ["C", 0.3333, 0.3333, 0.5386], ["C", 0.5, 0.6667, 0.5386], ["C", 0.5, 0.1667, 0.5386], ["C", 0.6667, 0.5, 0.5386], ["C", 0.8333, 0.8333, 0.5386], ["C", 0.6667, 1.0, 0.5386], ["C", 0.8333, 0.3333, 0.5386], ["C", 0.0, 0.6667, 0.5386], ["C", 0.0, 0.1667, 0.5386], ["Si", 0.1667, 0.5, 0.4966], ["Si", 0.3333, 0.8333, 0.4966], ["Si", 0.1667, 1.0, 0.4966], ["Si", 0.3333, 0.3333, 0.4966], ["Si", 0.5, 0.6667, 0.4966], ["Si", 0.5, 0.1667, 0.4966], ["Si", 0.6667, 0.5, 0.4966], ["Si", 0.8333, 0.8333, 0.4966], ["Si", 0.6667, 1.0, 0.4966], ["Si", 0.8333, 0.3333, 0.4966], ["Si", 0.0, 0.6667, 0.4966], ["Si", 0.0, 0.1667, 0.4966], ["C", 0.1667, 0.6667, 0.4826], ["C", 0.3333, 0.0, 0.4826], ["C", 0.1667, 0.1667, 0.4826], ["C", 0.3333, 0.5, 0.4826], ["C", 0.5, 0.8333, 0.4826], ["C", 0.5, 0.3333, 0.4826], ["C", 0.6667, 0.6667, 0.4826], ["C", 0.8333, 0.0, 0.4826], ["C", 0.6667, 0.1667, 0.4826], ["C", 0.8333, 0.5, 0.4826], ["C", 0.0, 0.8333, 0.4826], ["C", 0.0, 0.3333, 0.4826], ["Si", 0.1667, 0.6667, 0.4407], ["Si", 0.3333, 0.0, 0.4407], ["Si", 0.1667, 0.1667, 0.4407], ["Si", 0.3333, 0.5, 0.4407], ["Si", 0.5, 0.8333, 0.4407], ["Si", 0.5, 0.3333, 0.4407], ["Si", 0.6667, 0.6667, 0.4407], ["Si", 0.8333, 0.0, 0.4407], ["Si", 0.6667, 0.1667, 0.4407], ["Si", 0.8333, 0.5, 0.4407], ["Si", 0.0, 0.8333, 0.4407], ["Si", 0.0, 0.3333, 0.4407], ["C", 1.0, 0.5, 0.4268], ["C", 0.1667, 0.8333, 0.4268], ["C", 0.0, 0.0, 0.4268], ["C", 0.1667, 0.3333, 0.4268], ["C", 0.3333, 0.6667, 0.4268], ["C", 0.3333, 0.1667, 0.4268], ["C", 0.5, 0.5, 0.4268], ["C", 0.6667, 0.8333, 0.4268], ["C", 0.5, 1.0, 0.4268], ["C", 0.6667, 0.3333, 0.4268], ["C", 0.8333, 0.6667, 0.4268], ["C", 0.8333, 0.1667, 0.4268], ["Si", 1.0, 0.5, 0.3848], ["Si", 0.1667, 0.8333, 0.3848], ["Si", 0.0, 0.0, 0.3848], ["Si", 0.1667, 0.3333, 0.3848], ["Si", 0.3333, 0.6667, 0.3848], ["Si", 0.3333, 0.1667, 0.3848], ["Si", 0.5, 0.5, 0.3848], ["Si", 0.6667, 0.8333, 0.3848], ["Si", 0.5, 1.0, 0.3848], ["Si", 0.6667, 0.3333, 0.3848], ["Si", 0.8333, 0.6667, 0.3848], ["Si", 0.8333, 0.1667, 0.3848], ["C", 0.1667, 0.6667, 0.3708], ["C", 0.3333, 0.0, 0.3708], ["C", 0.1667, 0.1667, 0.3708], ["C", 0.3333, 0.5, 0.3708], ["C", 0.5, 0.8333, 0.3708], ["C", 0.5, 0.3333, 0.3708], ["C", 0.6667, 0.6667, 0.3708], ["C", 0.8333, 0.0, 0.3708], ["C", 0.6667, 0.1667, 0.3708], ["C", 0.8333, 0.5, 0.3708], ["C", 0.0, 0.8333, 0.3708], ["C", 0.0, 0.3333, 0.3708], ["H", 0.1667, 0.6667, 0.347], ["H", 0.3333, 0.0, 0.347], ["H", 0.1667, 0.1667, 0.347], ["H", 0.3333, 0.5, 0.347], ["H", 0.5, 0.8333, 0.347], ["H", 0.5, 0.3333, 0.347], ["H", 0.6667, 0.6667, 0.347], ["H", 0.8333, 0.0, 0.347], ["H", 0.6667, 0.1667, 0.347], ["H", 0.8333, 0.5, 0.347], ["H", 0.0, 0.8333, 0.347], ["H", 0.0, 0.3333, 0.347], ["Si", 0.9936, 0.5045, 0.0023], ["Si", 0.1755, 0.8473, 0.9976], ["Si", 0.9957, 0.0079, 0.9985], ["Si", 0.1634, 0.3423, 0.9995], ["Si", 0.324, 0.667, 0.0001], ["Si", 0.3364, 0.1807, 0.0013], ["Si", 0.5033, 0.5148, 0.9979], ["Si", 0.6692, 0.8442, 0.9992], ["Si", 0.5006, 0.0055, 0.0011], ["Si", 0.6604, 0.3371, 0.0008], ["Si", 0.8342, 0.6702, 0.0], ["Si", 0.8341, 0.1749, 0.0022], ["C", 0.1635, 0.6754, 0.0141], ["C", 0.3357, 0.0102, 0.0141], ["C", 0.164, 0.1731, 0.0124], ["C", 0.3334, 0.505, 0.0133], ["C", 0.497, 0.8345, 0.0127], ["C", 0.5004, 0.3458, 0.0145], ["C", 0.6697, 0.6769, 0.0128], ["C", 0.8326, 0.006, 0.0151], ["C", 0.6652, 0.172, 0.0144], ["C", 0.8279, 0.5023, 0.0153], ["C", 0.0035, 0.8417, 0.0111], ["C", 1.0, 0.3403, 0.0154], ["Si", 0.1662, 0.6688, 0.056], ["Si", 0.3334, 0.0014, 0.056], ["Si", 0.1657, 0.1677, 0.0554], ["Si", 0.3336, 0.5006, 0.0556], ["Si", 0.4995, 0.833, 0.0556], ["Si", 0.5004, 0.3362, 0.0561], ["Si", 0.667, 0.6682, 0.0554], ["Si", 0.8333, 0.0004, 0.0563], ["Si", 0.6664, 0.1677, 0.0563], ["Si", 0.8322, 0.5001, 0.0565], ["Si", 0.0011, 0.8349, 0.0549], ["Si", 0.0003, 0.3343, 0.0566], ["C", 0.1667, 0.5, 0.0697], ["C", 0.3333, 0.8333, 0.0697], ["C", 0.1667, 1.0, 0.0697], ["C", 0.3333, 0.3333, 0.0697], ["C", 0.5, 0.6667, 0.0697], ["C", 0.5, 0.1667, 0.0697], ["C", 0.6667, 0.5, 0.0697], ["C", 0.8333, 0.8333, 0.0697], ["C", 0.6667, 1.0, 0.0697], ["C", 0.8333, 0.3333, 0.0697], ["C", 0.0, 0.6667, 0.0697], ["C", 0.0, 0.1667, 0.0697], ["Si", 0.1667, 0.5, 0.1118], ["Si", 0.3333, 0.8333, 0.1118], ["Si", 0.1667, 1.0, 0.1118], ["Si", 0.3333, 0.3333, 0.1118], ["Si", 0.5, 0.6667, 0.1118], ["Si", 0.5, 0.1667, 0.1118], ["Si", 0.6667, 0.5, 0.1118], ["Si", 0.8333, 0.8333, 0.1118], ["Si", 0.6667, 1.0, 0.1118], ["Si", 0.8333, 0.3333, 0.1118], ["Si", 0.0, 0.6667, 0.1118], ["Si", 0.0, 0.1667, 0.1118], ["C", 0.1667, 0.6667, 0.1258], ["C", 0.3333, 0.0, 0.1258], ["C", 0.1667, 0.1667, 0.1258], ["C", 0.3333, 0.5, 0.1258], ["C", 0.5, 0.8333, 0.1258], ["C", 0.5, 0.3333, 0.1258], ["C", 0.6667, 0.6667, 0.1258], ["C", 0.8333, 0.0, 0.1258], ["C", 0.6667, 0.1667, 0.1258], ["C", 0.8333, 0.5, 0.1258], ["C", 0.0, 0.8333, 0.1258], ["C", 0.0, 0.3333, 0.1258], ["Si", 0.1667, 0.6667, 0.1677], ["Si", 0.3333, 0.0, 0.1677], ["Si", 0.1667, 0.1667, 0.1677], ["Si", 0.3333, 0.5, 0.1677], ["Si", 0.5, 0.8333, 0.1677], ["Si", 0.5, 0.3333, 0.1677], ["Si", 0.6667, 0.6667, 0.1677], ["Si", 0.8333, 0.0, 0.1677], ["Si", 0.6667, 0.1667, 0.1677], ["Si", 0.8333, 0.5, 0.1677], ["Si", 0.0, 0.8333, 0.1677], ["Si", 0.0, 0.3333, 0.1677], ["C", 1.0, 0.5, 0.1815], ["C", 0.1667, 0.8333, 0.1815], ["C", 0.0, 0.0, 0.1815], ["C", 0.1667, 0.3333, 0.1815], ["C", 0.3333, 0.6667, 0.1815], ["C", 0.3333, 0.1667, 0.1815], ["C", 0.5, 0.5, 0.1815], ["C", 0.6667, 0.8333, 0.1815], ["C", 0.5, 1.0, 0.1815], ["C", 0.6667, 0.3333, 0.1815], ["C", 0.8333, 0.6667, 0.1815], ["C", 0.8333, 0.1667, 0.1815], ["Si", 1.0, 0.5, 0.2236], ["Si", 0.1667, 0.8333, 0.2236], ["Si", 0.0, 0.0, 0.2236], ["Si", 0.1667, 0.3333, 0.2236], ["Si", 0.3333, 0.6667, 0.2236], ["Si", 0.3333, 0.1667, 0.2236], ["Si", 0.5, 0.5, 0.2236], ["Si", 0.6667, 0.8333, 0.2236], ["Si", 0.5, 1.0, 0.2236], ["Si", 0.6667, 0.3333, 0.2236], ["Si", 0.8333, 0.6667, 0.2236], ["Si", 0.8333, 0.1667, 0.2236], ["C", 0.1667, 0.6667, 0.2376], ["C", 0.3333, 0.0, 0.2376], ["C", 0.1667, 0.1667, 0.2376], ["C", 0.3333, 0.5, 0.2376], ["C", 0.5, 0.8333, 0.2376], ["C", 0.5, 0.3333, 0.2376], ["C", 0.6667, 0.6667, 0.2376], ["C", 0.8333, 0.0, 0.2376], ["C", 0.6667, 0.1667, 0.2376], ["C", 0.8333, 0.5, 0.2376], ["C", 0.0, 0.8333, 0.2376], ["C", 0.0, 0.3333, 0.2376], ["H", 0.1667, 0.6667, 0.2613], ["H", 0.3333, 0.0, 0.2613], ["H", 0.1667, 0.1667, 0.2613], ["H", 0.3333, 0.5, 0.2613], ["H", 0.5, 0.8333, 0.2613], ["H", 0.5, 0.3333, 0.2613], ["H", 0.6667, 0.6667, 0.2613], ["H", 0.8333, 0.0, 0.2613], ["H", 0.6667, 0.1667, 0.2613], ["H", 0.8333, 0.5, 0.2613], ["H", 0.0, 0.8333, 0.2613], ["H", 0.0, 0.3333, 0.2613], ["O", 0.1548, 0.236, 0.7017], ["Hf", 0.075, 0.0618, 0.7264], ["N", 0.0796, 0.6976, 0.6927], ["Hf", 0.4352, 0.0808, 0.8769], ["N", 0.7237, 0.8502, 0.8174], ["O", 0.3855, 0.5039, 0.6944], ["O", 0.9008, 0.328, 0.8824], ["N", 0.3971, 0.7875, 0.8006], ["O", 0.2704, 0.0439, 0.6976], ["O", 0.1499, 0.3645, 0.9634], ["N", 0.9861, 0.4934, 0.6493], ["N", 0.3808, 0.8607, 0.9113], ["O", 0.1488, 0.3857, 0.8016], ["O", 0.2158, 0.8775, 0.961], ["Si", 0.795, 0.9403, 0.7858], ["O", 0.9721, 0.0174, 0.9623], ["O", 0.4636, 0.2577, 0.8549], ["Si", 0.3356, 0.4853, 0.6601], ["N", 0.3122, 0.6405, 0.6486], ["Hf", 0.3409, 0.5657, 0.8076], ["O", 0.7587, 0.5534, 0.8537], ["O", 0.3993, 0.9218, 0.7519], ["O", 0.4069, 0.6082, 0.915], ["O", 0.8737, 0.1224, 0.7879], ["O", 0.8103, 0.5009, 0.916], ["Si", 0.0533, 0.2142, 0.791], ["Hf", 0.5891, 0.8359, 0.9074], ["O", 0.3346, 0.7631, 0.6991], ["N", 0.8474, 0.5227, 0.7257], ["Si", 0.5088, 0.9342, 0.7779], ["O", 0.8476, 0.1649, 0.6458], ["O", 0.6447, 0.1514, 0.7448], ["Hf", 0.6262, 0.9678, 0.8384], ["O", 0.5152, 0.5421, 0.9618], ["O", 0.4892, 0.387, 0.9181], ["N", 0.1379, 0.8195, 0.8216], ["Si", 0.8065, 0.1542, 0.885], ["O", 0.4292, 0.1181, 0.9236], ["N", 0.6333, 0.1011, 0.875], ["Hf", 0.7847, 0.7927, 0.678], ["O", 0.3881, 0.9156, 0.849], ["O", 0.656, 0.3227, 0.6456], ["O", 0.6912, 0.5975, 0.6946], ["O", 0.3875, 0.3645, 0.7456], ["O", 0.3353, 0.1444, 0.6439], ["O", 0.8921, 0.0497, 0.7017], ["Si", 0.2802, 0.7898, 0.8261], ["Hf", 0.2449, 0.7316, 0.7388], ["Hf", 0.0958, 0.92, 0.7867], ["O", 0.4982, 0.0009, 0.9648], ["N", 0.8395, 0.6752, 0.6478], ["Hf", 0.0041, 0.261, 0.6764], ["O", 0.0988, 0.2306, 0.7553], ["O", 0.6128, 0.8098, 0.707], ["O", 0.9345, 0.8478, 0.8576], ["O", 0.3559, 0.3087, 0.8045], ["O", 0.8361, 0.1669, 0.9662], ["O", 0.2822, 0.6436, 0.9646], ["Hf", 0.1169, 0.9001, 0.6711], ["O", 0.6889, 0.8761, 0.9624], ["Si", 0.1393, 0.602, 0.6705], ["N", 0.0823, 0.6945, 0.8773], ["Si", 0.8338, 0.0309, 0.949], ["Si", 0.6625, 0.2297, 0.7765], ["N", 0.6445, 0.9009, 0.7609], ["Si", 0.3832, 0.3376, 0.8408], ["O", 0.1287, 0.5151, 0.9151], ["N", 0.5929, 0.0829, 0.8003], ["N", 0.7981, 0.04, 0.9133], ["O", 0.4807, 0.503, 0.6431], ["O", 0.1357, 0.4738, 0.6926], ["N", 0.9608, 0.8483, 0.7061], ["Si", 0.0819, 0.8301, 0.8584], ["Hf", 0.6956, 0.7035, 0.8565], ["N", 0.9792, 0.4943, 0.964], ["Si", 0.914, 0.4146, 0.7409], ["Hf", 0.2676, 0.6693, 0.8889], ["Si", 0.9804, 0.7089, 0.7222], ["O", 0.9974, 0.9754, 0.6471], ["N", 0.5677, 0.3163, 0.7709], ["Hf", 0.6162, 0.4613, 0.7335], ["O", 0.0909, 0.5036, 0.7464], ["N", 0.0829, 0.7802, 0.7531], ["Hf", 0.4711, 0.1476, 0.6757], ["O", 0.8342, 0.6435, 0.9644], ["O", 0.8373, 0.3552, 0.7734], ["Si", 0.1356, 0.5018, 0.9501], ["N", 0.3782, 0.6275, 0.752], ["O", 0.1925, 0.9988, 0.8702], ["N", 0.549, 0.7933, 0.8653], ["N", 0.18, 0.3407, 0.6464], ["Si", 0.4925, 0.2768, 0.9426], ["O", 0.23, 0.2814, 0.858], ["O", 0.1876, 0.8178, 0.6411], ["Si", 0.3669, 0.9476, 0.9408], ["Hf", 0.2416, 0.4286, 0.7292], ["Si", 0.8258, 0.4959, 0.9507], ["Hf", 0.4906, 0.8387, 0.6711], ["Si", 0.5246, 0.5562, 0.924], ["O", 0.8843, 0.2838, 0.7158], ["Hf", 0.886, 0.5078, 0.8774], ["O", 0.6559, 0.8287, 0.6462], ["O", 0.5859, 0.3251, 0.6985], ["O", 0.2538, 0.0942, 0.7641], ["Si", 0.5583, 0.7313, 0.7424], ["O", 0.6418, 0.6458, 0.7504], ["O", 0.4826, 0.9905, 0.6433], ["Hf", 0.0529, 0.0845, 0.854], ["O", 0.4648, 0.52, 0.8378], ["O", 0.2453, 0.6285, 0.8407], ["N", 0.666, 0.687, 0.9042], ["O", 0.864, 0.0937, 0.8564], ["Hf", 0.7948, 0.4954, 0.6733], ["N", 0.6567, 0.3473, 0.9619], ["O", 0.5802, 0.0405, 0.6916], ["N", 0.0773, 0.0895, 0.811], ["Hf", 0.7206, 0.0551, 0.7218], ["O", 0.9203, 0.9256, 0.7651], ["O", 0.3561, 0.209, 0.9656], ["Si", 0.3896, 0.2597, 0.7726]]}, "structure_after_r2scan": {"lattice_angstrom": [[9.228, 5.328, 0.0], [-9.228, 5.328, 0.0], [0.0, 0.0, 45.046]], "sites_fractional": [["Si", 0.9964, 0.4917, 0.6103], ["Si", 0.1687, 0.8258, 0.6053], ["Si", 0.9998, 0.9908, 0.6104], ["Si", 0.166, 0.3268, 0.6084], ["Si", 0.3256, 0.6557, 0.6085], ["Si", 0.3324, 0.1593, 0.6081], ["Si", 0.4975, 0.4963, 0.6068], ["Si", 0.664, 0.8271, 0.609], ["Si", 0.4957, 0.9936, 0.6071], ["Si", 0.6661, 0.3292, 0.6079], ["Si", 0.8339, 0.6629, 0.6091], ["Si", 0.8348, 0.1619, 0.6095], ["C", 0.1628, 0.6565, 0.5938], ["C", 0.3331, 0.9958, 0.5927], ["C", 0.1643, 0.159, 0.5954], ["C", 0.3308, 0.4946, 0.5934], ["C", 0.4963, 0.8256, 0.5953], ["C", 0.4988, 0.329, 0.5947], ["C", 0.6665, 0.6634, 0.5947], ["C", 0.8326, 0.9935, 0.5961], ["C", 0.6664, 0.1614, 0.5952], ["C", 0.8325, 0.4954, 0.5949], ["C", 0.0005, 0.8285, 0.5944], ["C", 0.9988, 0.3278, 0.5948], ["Si", 0.1656, 0.6638, 0.5523], ["Si", 0.3334, 0.9998, 0.5517], ["Si", 0.1657, 0.1648, 0.553], ["Si", 0.3323, 0.4993, 0.5521], ["Si", 0.4991, 0.8314, 0.5527], ["Si", 0.4997, 0.3325, 0.5525], ["Si", 0.6669, 0.6665, 0.5526], ["Si", 0.8336, 0.9989, 0.5532], ["Si", 0.6671, 0.166, 0.5528], ["Si", 0.8336, 0.4994, 0.5529], ["Si", 0.9998, 0.8328, 0.5526], ["Si", 0.9998, 0.3327, 0.5529], ["C", 0.1667, 0.5, 0.5386], ["C", 0.3333, 0.8333, 0.5386], ["C", 0.1667, 1.0, 0.5386], ["C", 0.3333, 0.3333, 0.5386], ["C", 0.5, 0.6667, 0.5386], ["C", 0.5, 0.1667, 0.5386], ["C", 0.6667, 0.5, 0.5386], ["C", 0.8333, 0.8333, 0.5386], ["C", 0.6667, 1.0, 0.5386], ["C", 0.8333, 0.3333, 0.5386], ["C", 0.0, 0.6667, 0.5386], ["C", 0.0, 0.1667, 0.5386], ["Si", 0.1667, 0.5, 0.4966], ["Si", 0.3333, 0.8333, 0.4966], ["Si", 0.1667, 1.0, 0.4966], ["Si", 0.3333, 0.3333, 0.4966], ["Si", 0.5, 0.6667, 0.4966], ["Si", 0.5, 0.1667, 0.4966], ["Si", 0.6667, 0.5, 0.4966], ["Si", 0.8333, 0.8333, 0.4966], ["Si", 0.6667, 1.0, 0.4966], ["Si", 0.8333, 0.3333, 0.4966], ["Si", 0.0, 0.6667, 0.4966], ["Si", 0.0, 0.1667, 0.4966], ["C", 0.1667, 0.6667, 0.4826], ["C", 0.3333, 0.0, 0.4826], ["C", 0.1667, 0.1667, 0.4826], ["C", 0.3333, 0.5, 0.4826], ["C", 0.5, 0.8333, 0.4826], ["C", 0.5, 0.3333, 0.4826], ["C", 0.6667, 0.6667, 0.4826], ["C", 0.8333, 0.0, 0.4826], ["C", 0.6667, 0.1667, 0.4826], ["C", 0.8333, 0.5, 0.4826], ["C", 0.0, 0.8333, 0.4826], ["C", 0.0, 0.3333, 0.4826], ["Si", 0.1667, 0.6667, 0.4407], ["Si", 0.3333, 0.0, 0.4407], ["Si", 0.1667, 0.1667, 0.4407], ["Si", 0.3333, 0.5, 0.4407], ["Si", 0.5, 0.8333, 0.4407], ["Si", 0.5, 0.3333, 0.4407], ["Si", 0.6667, 0.6667, 0.4407], ["Si", 0.8333, 0.0, 0.4407], ["Si", 0.6667, 0.1667, 0.4407], ["Si", 0.8333, 0.5, 0.4407], ["Si", 0.0, 0.8333, 0.4407], ["Si", 0.0, 0.3333, 0.4407], ["C", 1.0, 0.5, 0.4268], ["C", 0.1667, 0.8333, 0.4268], ["C", 0.0, 0.0, 0.4268], ["C", 0.1667, 0.3333, 0.4268], ["C", 0.3333, 0.6667, 0.4268], ["C", 0.3333, 0.1667, 0.4268], ["C", 0.5, 0.5, 0.4268], ["C", 0.6667, 0.8333, 0.4268], ["C", 0.5, 1.0, 0.4268], ["C", 0.6667, 0.3333, 0.4268], ["C", 0.8333, 0.6667, 0.4268], ["C", 0.8333, 0.1667, 0.4268], ["Si", 1.0, 0.5, 0.3848], ["Si", 0.1667, 0.8333, 0.3848], ["Si", 0.0, 0.0, 0.3848], ["Si", 0.1667, 0.3333, 0.3848], ["Si", 0.3333, 0.6667, 0.3848], ["Si", 0.3333, 0.1667, 0.3848], ["Si", 0.5, 0.5, 0.3848], ["Si", 0.6667, 0.8333, 0.3848], ["Si", 0.5, 1.0, 0.3848], ["Si", 0.6667, 0.3333, 0.3848], ["Si", 0.8333, 0.6667, 0.3848], ["Si", 0.8333, 0.1667, 0.3848], ["C", 0.1667, 0.6667, 0.3708], ["C", 0.3333, 0.0, 0.3708], ["C", 0.1667, 0.1667, 0.3708], ["C", 0.3333, 0.5, 0.3708], ["C", 0.5, 0.8333, 0.3708], ["C", 0.5, 0.3333, 0.3708], ["C", 0.6667, 0.6667, 0.3708], ["C", 0.8333, 0.0, 0.3708], ["C", 0.6667, 0.1667, 0.3708], ["C", 0.8333, 0.5, 0.3708], ["C", 0.0, 0.8333, 0.3708], ["C", 0.0, 0.3333, 0.3708], ["H", 0.1667, 0.6667, 0.347], ["H", 0.3333, 0.0, 0.347], ["H", 0.1667, 0.1667, 0.347], ["H", 0.3333, 0.5, 0.347], ["H", 0.5, 0.8333, 0.347], ["H", 0.5, 0.3333, 0.347], ["H", 0.6667, 0.6667, 0.347], ["H", 0.8333, 0.0, 0.347], ["H", 0.6667, 0.1667, 0.347], ["H", 0.8333, 0.5, 0.347], ["H", 0.0, 0.8333, 0.347], ["H", 0.0, 0.3333, 0.347], ["Si", 0.9956, 0.5038, 0.0023], ["Si", 0.1775, 0.846, 0.9973], ["Si", 0.998, 0.0065, 0.999], ["Si", 0.1648, 0.341, 0.9996], ["Si", 0.3257, 0.6659, 0.0001], ["Si", 0.3379, 0.1791, 0.001], ["Si", 0.5042, 0.513, 0.9981], ["Si", 0.6705, 0.8429, 0.9993], ["Si", 0.5019, 0.0043, 0.0011], ["Si", 0.6621, 0.3358, 0.0007], ["Si", 0.8356, 0.6691, 0.9997], ["Si", 0.8354, 0.1737, 0.0024], ["C", 0.1653, 0.6746, 0.0141], ["C", 0.3369, 0.0093, 0.014], ["C", 0.1661, 0.1724, 0.0124], ["C", 0.3347, 0.5041, 0.0135], ["C", 0.4982, 0.8337, 0.0127], ["C", 0.5016, 0.3443, 0.0144], ["C", 0.6711, 0.6756, 0.0127], ["C", 0.834, 0.0048, 0.0152], ["C", 0.6665, 0.1708, 0.0144], ["C", 0.8295, 0.5017, 0.0152], ["C", 0.0048, 0.8402, 0.011], ["C", 0.001, 0.3392, 0.0155], ["Si", 0.1664, 0.6687, 0.0558], ["Si", 0.3335, 0.0012, 0.0558], ["Si", 0.1662, 0.1677, 0.0553], ["Si", 0.3338, 0.5003, 0.0555], ["Si", 0.4996, 0.8326, 0.0555], ["Si", 0.5005, 0.3359, 0.056], ["Si", 0.6673, 0.6681, 0.0553], ["Si", 0.8334, 0.0001, 0.0563], ["Si", 0.6664, 0.1674, 0.0562], ["Si", 0.8322, 0.4997, 0.0564], ["Si", 0.0013, 0.8345, 0.0548], ["Si", 0.0004, 0.3341, 0.0566], ["C", 0.1667, 0.5, 0.0697], ["C", 0.3333, 0.8333, 0.0697], ["C", 0.1667, 1.0, 0.0697], ["C", 0.3333, 0.3333, 0.0697], ["C", 0.5, 0.6667, 0.0697], ["C", 0.5, 0.1667, 0.0697], ["C", 0.6667, 0.5, 0.0697], ["C", 0.8333, 0.8333, 0.0697], ["C", 0.6667, 1.0, 0.0697], ["C", 0.8333, 0.3333, 0.0697], ["C", 0.0, 0.6667, 0.0697], ["C", 0.0, 0.1667, 0.0697], ["Si", 0.1667, 0.5, 0.1118], ["Si", 0.3333, 0.8333, 0.1118], ["Si", 0.1667, 1.0, 0.1118], ["Si", 0.3333, 0.3333, 0.1118], ["Si", 0.5, 0.6667, 0.1118], ["Si", 0.5, 0.1667, 0.1118], ["Si", 0.6667, 0.5, 0.1118], ["Si", 0.8333, 0.8333, 0.1118], ["Si", 0.6667, 1.0, 0.1118], ["Si", 0.8333, 0.3333, 0.1118], ["Si", 0.0, 0.6667, 0.1118], ["Si", 0.0, 0.1667, 0.1118], ["C", 0.1667, 0.6667, 0.1258], ["C", 0.3333, 0.0, 0.1258], ["C", 0.1667, 0.1667, 0.1258], ["C", 0.3333, 0.5, 0.1258], ["C", 0.5, 0.8333, 0.1258], ["C", 0.5, 0.3333, 0.1258], ["C", 0.6667, 0.6667, 0.1258], ["C", 0.8333, 0.0, 0.1258], ["C", 0.6667, 0.1667, 0.1258], ["C", 0.8333, 0.5, 0.1258], ["C", 0.0, 0.8333, 0.1258], ["C", 0.0, 0.3333, 0.1258], ["Si", 0.1667, 0.6667, 0.1677], ["Si", 0.3333, 0.0, 0.1677], ["Si", 0.1667, 0.1667, 0.1677], ["Si", 0.3333, 0.5, 0.1677], ["Si", 0.5, 0.8333, 0.1677], ["Si", 0.5, 0.3333, 0.1677], ["Si", 0.6667, 0.6667, 0.1677], ["Si", 0.8333, 0.0, 0.1677], ["Si", 0.6667, 0.1667, 0.1677], ["Si", 0.8333, 0.5, 0.1677], ["Si", 0.0, 0.8333, 0.1677], ["Si", 0.0, 0.3333, 0.1677], ["C", 1.0, 0.5, 0.1815], ["C", 0.1667, 0.8333, 0.1815], ["C", 0.0, 0.0, 0.1815], ["C", 0.1667, 0.3333, 0.1815], ["C", 0.3333, 0.6667, 0.1815], ["C", 0.3333, 0.1667, 0.1815], ["C", 0.5, 0.5, 0.1815], ["C", 0.6667, 0.8333, 0.1815], ["C", 0.5, 1.0, 0.1815], ["C", 0.6667, 0.3333, 0.1815], ["C", 0.8333, 0.6667, 0.1815], ["C", 0.8333, 0.1667, 0.1815], ["Si", 1.0, 0.5, 0.2236], ["Si", 0.1667, 0.8333, 0.2236], ["Si", 0.0, 0.0, 0.2236], ["Si", 0.1667, 0.3333, 0.2236], ["Si", 0.3333, 0.6667, 0.2236], ["Si", 0.3333, 0.1667, 0.2236], ["Si", 0.5, 0.5, 0.2236], ["Si", 0.6667, 0.8333, 0.2236], ["Si", 0.5, 1.0, 0.2236], ["Si", 0.6667, 0.3333, 0.2236], ["Si", 0.8333, 0.6667, 0.2236], ["Si", 0.8333, 0.1667, 0.2236], ["C", 0.1667, 0.6667, 0.2376], ["C", 0.3333, 0.0, 0.2376], ["C", 0.1667, 0.1667, 0.2376], ["C", 0.3333, 0.5, 0.2376], ["C", 0.5, 0.8333, 0.2376], ["C", 0.5, 0.3333, 0.2376], ["C", 0.6667, 0.6667, 0.2376], ["C", 0.8333, 0.0, 0.2376], ["C", 0.6667, 0.1667, 0.2376], ["C", 0.8333, 0.5, 0.2376], ["C", 0.0, 0.8333, 0.2376], ["C", 0.0, 0.3333, 0.2376], ["H", 0.1667, 0.6667, 0.2613], ["H", 0.3333, 0.0, 0.2613], ["H", 0.1667, 0.1667, 0.2613], ["H", 0.3333, 0.5, 0.2613], ["H", 0.5, 0.8333, 0.2613], ["H", 0.5, 0.3333, 0.2613], ["H", 0.6667, 0.6667, 0.2613], ["H", 0.8333, 0.0, 0.2613], ["H", 0.6667, 0.1667, 0.2613], ["H", 0.8333, 0.5, 0.2613], ["H", 0.0, 0.8333, 0.2613], ["H", 0.0, 0.3333, 0.2613], ["O", 0.1402, 0.2172, 0.7024], ["Hf", 0.0225, 0.0419, 0.7268], ["N", 0.0766, 0.6935, 0.6902], ["Hf", 0.4482, 0.0781, 0.8761], ["N", 0.738, 0.8478, 0.8187], ["O", 0.3837, 0.4847, 0.6941], ["O", 0.9171, 0.3294, 0.8827], ["N", 0.3847, 0.7745, 0.7965], ["O", 0.3086, 0.0319, 0.6963], ["O", 0.1519, 0.3629, 0.9636], ["N", 0.9933, 0.4883, 0.6492], ["N", 0.392, 0.8615, 0.9108], ["O", 0.1556, 0.3818, 0.8027], ["O", 0.2204, 0.8758, 0.9606], ["Si", 0.8093, 0.9345, 0.7871], ["O", 0.9767, 0.0163, 0.9628], ["O", 0.4759, 0.2539, 0.8532], ["Si", 0.3356, 0.4793, 0.6599], ["N", 0.3136, 0.6361, 0.6489], ["Hf", 0.3508, 0.5528, 0.8075], ["O", 0.7714, 0.5517, 0.8545], ["O", 0.4425, 0.9229, 0.7481], ["O", 0.4126, 0.6035, 0.9143], ["O", 0.8931, 0.1172, 0.7881], ["O", 0.8177, 0.4964, 0.9157], ["Si", 0.072, 0.2094, 0.7925], ["Hf", 0.6007, 0.8363, 0.9086], ["O", 0.3296, 0.7426, 0.7009], ["N", 0.872, 0.5233, 0.729], ["Si", 0.5234, 0.9273, 0.779], ["O", 0.85, 0.1642, 0.6457], ["O", 0.6538, 0.173, 0.7458], ["Hf", 0.6543, 0.9765, 0.84], ["O", 0.516, 0.5401, 0.962], ["O", 0.4925, 0.3841, 0.9182], ["N", 0.1502, 0.8165, 0.8228], ["Si", 0.8217, 0.1567, 0.8862], ["O", 0.4349, 0.116, 0.923], ["N", 0.6501, 0.1067, 0.8756], ["Hf", 0.7911, 0.7873, 0.6775], ["O", 0.4114, 0.9182, 0.8472], ["O", 0.6663, 0.328, 0.6448], ["O", 0.7142, 0.6, 0.6971], ["O", 0.4096, 0.3502, 0.7459], ["O", 0.3373, 0.143, 0.6442], ["O", 0.8653, 0.0279, 0.7018], ["Si", 0.2933, 0.7873, 0.8262], ["Hf", 0.2693, 0.7264, 0.7437], ["Hf", 0.1279, 0.9282, 0.7875], ["O", 0.5012, 0.0005, 0.9648], ["N", 0.8318, 0.6668, 0.647], ["Hf", 0.007, 0.2625, 0.6759], ["O", 0.1271, 0.2195, 0.7578], ["O", 0.6072, 0.7922, 0.7079], ["O", 0.9505, 0.8495, 0.8594], ["O", 0.3766, 0.3408, 0.8048], ["O", 0.8388, 0.1657, 0.9664], ["O", 0.2849, 0.6419, 0.9645], ["Hf", 0.1382, 0.9123, 0.672], ["O", 0.6927, 0.8766, 0.9624], ["Si", 0.1454, 0.5978, 0.6713], ["N", 0.0962, 0.6934, 0.8781], ["Si", 0.8401, 0.0309, 0.9497], ["Si", 0.6827, 0.2357, 0.7795], ["N", 0.661, 0.8949, 0.7622], ["Si", 0.4012, 0.3447, 0.8422], ["O", 0.1356, 0.512, 0.9153], ["N", 0.6109, 0.0774, 0.8006], ["N", 0.8112, 0.0403, 0.9139], ["O", 0.4818, 0.5017, 0.6429], ["O", 0.1382, 0.4669, 0.693], ["N", 0.9756, 0.8488, 0.707], ["Si", 0.0956, 0.8288, 0.8592], ["Hf", 0.7077, 0.7019, 0.858], ["N", 0.9827, 0.4943, 0.964], ["Si", 0.9337, 0.4108, 0.7434], ["Hf", 0.2775, 0.6652, 0.8895], ["Si", 0.0028, 0.7104, 0.723], ["O", 0.0003, 0.9717, 0.6477], ["N", 0.6028, 0.3386, 0.7774], ["Hf", 0.6435, 0.4584, 0.7353], ["O", 0.1116, 0.495, 0.7476], ["N", 0.1135, 0.7872, 0.7531], ["Hf", 0.4901, 0.1536, 0.6742], ["O", 0.8368, 0.6417, 0.9641], ["O", 0.861, 0.3505, 0.7763], ["Si", 0.1379, 0.4998, 0.9503], ["N", 0.3967, 0.6115, 0.754], ["O", 0.2105, 0.9976, 0.8707], ["N", 0.5721, 0.8013, 0.8662], ["N", 0.1804, 0.3359, 0.6463], ["Si", 0.4962, 0.273, 0.9424], ["O", 0.2465, 0.2835, 0.859], ["O", 0.1879, 0.8187, 0.6409], ["Si", 0.3718, 0.9458, 0.9404], ["Hf", 0.257, 0.4135, 0.73], ["Si", 0.8292, 0.4943, 0.9505], ["Hf", 0.4902, 0.8302, 0.6729], ["Si", 0.5302, 0.5536, 0.9246], ["O", 0.8954, 0.273, 0.7192], ["Hf", 0.8993, 0.5069, 0.8776], ["O", 0.6549, 0.8227, 0.6468], ["O", 0.6125, 0.3292, 0.6986], ["O", 0.3166, 0.0952, 0.7761], ["Si", 0.5739, 0.7226, 0.7433], ["O", 0.663, 0.6427, 0.751], ["O", 0.4852, 0.985, 0.6436], ["Hf", 0.0707, 0.0843, 0.8558], ["O", 0.4825, 0.5259, 0.8413], ["O", 0.2682, 0.6303, 0.8416], ["N", 0.6743, 0.6852, 0.9057], ["O", 0.8809, 0.0959, 0.8576], ["Hf", 0.8103, 0.499, 0.6733], ["N", 0.6598, 0.3461, 0.9618], ["O", 0.5832, 0.0346, 0.6915], ["N", 0.0972, 0.0877, 0.8128], ["Hf", 0.7067, 0.0544, 0.7244], ["O", 0.9341, 0.9185, 0.7668], ["O", 0.359, 0.2058, 0.9651], ["Si", 0.4226, 0.2701, 0.7767]]}, "definitions": "The barrier for holes is the channel's valence edge less the insulator's, and that for electrons is the insulator's conduction edge less the channel's. By our own rule, the glass's valence edge passes over one filled level for every 20 anions, which in oxides usually puts it 0.2 to 0.7 eV under the highest, and with nitrogen can put it further. Its conduction edge passes over up to as many empty levels that are spread over fewer than ten atoms.", "run_times": ["r²SCAN and HSE06 on the channel's crystal (8 atoms): 8 s on 16 vCPUs (Intel Xeon).", "melt, quench and vibrations of the glass with PET-MAD, 6 runs (115 atoms): 854 to 1,051 s each on 4 vCPUs (Intel Xeon).", "r²SCAN relaxation of the glass in the DFT code, 6 runs (115 atoms): 236 to 653 s each on 16 vCPUs (AMD EPYC, Intel Xeon).", "levels of the glass in the DFT code, once with HSE06 and twice with dielectric-dependent PBE0, 6 runs (115 atoms): 371 to 862 s each on 16 vCPUs (AMD EPYC, Intel Xeon).", "melt and quench of the insulator on the channel with PET-MAD, 10 runs (288 atoms): 654 to 2,501 s each on 16 vCPUs (AMD EPYC, Intel Xeon).", "r²SCAN relaxation of the stack in the DFT code, 10 runs (384 atoms): 278 to 781 s each on 16 vCPUs (AMD EPYC, Intel Xeon)."]}